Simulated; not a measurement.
{"material": "amorphous SiO₂/largely crystalline HfO₂ with an oxide layer of 50% La and 50% Pr", "family": "dipole layers between amorphous silica and largely crystalline hafnia", "design": {"dopant": "Pr", "codopant": "La", "share": 50}, "added_cations_1e14_per_cm2": {"La": 3.63, "Pr": 3.63}, "method": "Learned potentials made this structure. NEP89 quenched the two films, and PET-MAD relaxed them, and then, with every mass set to 25 u, melted the middle of the stack at 5000 K, held it at 3200 K for 4.5 ps, cooled it to 1400 K in 9 ps and then to 100 K, and relaxed it. r²SCAN in our DFT code at 500 eV (PAW, Γ point, dipole correction) then relaxed it for up to 12 steps, towards 0.12 eV/Å. Atoms tagged 0 stayed where the potentials put them, and those tagged 2 moved as one body. The undoped stacks' and crystalline oxides' values were calculated beforehand in our DFT code, with the same PAW files. A threshold shift is the vacuum step of a blank, which is the same stack with a layer of HfO₂, less this stack's. The learned potential is poor for open 4f shells, so it melted La in place of Pr, and only the DFT relaxation tells the two apart. There Pr is trivalent, with its 4f electrons held in the core, so their levels are left out of the gap.", "check_against_measurements": "This method missed its check: for six elements, differences between mean shifts were 0.32 V off, where 0.25 was allowed and predicting no change gives 0.44. That supports a large change's direction, and not its size. The other quantities are unchecked. No measured shift was compared for Pr.", "limits": "There is no silicon channel, gate metal or fixed charge, and the layer was put at the interface by hand. The potentials have no explicit long-range electrostatics. PET-MAD's energies favour large dipoles more than r²SCAN's do, so it probably exaggerates differences between layers. The slab's free faces can set its gap. The melt's height is fixed by an assumed volume for each oxide, which the added thickness mostly repeats.", "note": "This is one small glass. Its step scatters from glass to glass by 0.6 to 1.2 V, depending on the layer, so only the mean of many is a prediction. A state's shares are as our DFT code divides it among the atoms, and another division would give other shares.", "caution": "Some of these results are doubtful; see the notes after them.", "zero_of_the_shifts": "The blank only adds HfO₂ to HfO₂, which should shift nothing, yet its vacuum step lies 0.26 ± 0.05 V from that of the stack with no layer, for an unknown cause. So the zero of these shifts is unsure by about that much, and those from the blank were mostly more negative than the measured ones.", "threshold_shift_of_all_cells_V": {"mean": -0.665, "standard_error": 0.074, "cells": 126, "mean_from_the_stack_with_no_layer": -0.4}, "r2SCAN": {"vacuum_step_hafnia_less_silica_eV": -0.269, "slab_gap_eV": 3.992, "highest_filled_state_shares": {"O": 0.95, "Si": 0.0, "Hf": 0.05, "La": 0.0, "Pr": 0.0}, "lowest_empty_state_shares": {"O": 0.07, "Si": 0.0, "Hf": 0.0, "La": 0.93, "Pr": 0.0}, "threshold_shift_V": -1.159, "largest_force_left_eV_per_angstrom": 0.063, "dopants": {"La": {"effective_coordination_number": 5.56, "oxygen_bond_angstrom": 2.462, "share_of_its_oxygens_on_Si": 0.78, "share_of_its_oxygens_on_Hf": 0.39}, "Pr": {"effective_coordination_number": 6.08, "oxygen_bond_angstrom": 2.457, "share_of_its_oxygens_on_Si": 0.62, "share_of_its_oxygens_on_Hf": 0.58}}, "Si_O_Si_bridges": 37, "oxygens_on_one_Si": 22, "O_O_bonds": 0}, "structure_from_the_learned_potentials": {"cell_angstrom": [10.5, 10.5, 29.0], "elements": "O Si Si Si O O O Si O O O Si Si O Si O Si Si Si O Si O O Si O O O Si Si O O O O O Si O O Si O O Si O O O O Si O O Si O O O O Si O Si O O O Si Si O O Si O O O O O O O O O O O O O O O Hf O O O Hf O O O Hf O O Hf O Hf O O O O Hf O O O Hf O O Hf O O Hf Hf Hf O O O Hf O Hf O O O O O Hf Hf Hf Hf O O O Hf Hf O O Hf O O O Hf Hf Hf O Hf O O O O La O O O Pr O Pr O La O O O Pr O Pr La O O La", "tags": "00111100000110111001000110100110001110100111110011010100111110001101111012212111111212121221211121122221122121122121221212122111122212221121222111111111111111111111", "positions_angstrom": [[3.377, 3.662, 5.696], [4.443, 4.417, 6.68], [7.288, 6.736, 8.761], [5.0, 9.963, 14.812], [10.385, 6.659, 13.655], [2.047, 7.401, 12.091], [4.053, 10.207, 8.145], [3.452, 9.07, 7.142], [10.32, 10.194, 5.51], [0.429, 7.787, 6.793], [9.6, 4.135, 7.007], [1.498, 6.908, 13.589], [4.145, 9.958, 9.887], [0.727, 4.237, 5.052], [4.832, 3.006, 12.241], [3.169, 0.288, 10.823], [9.076, 9.564, 12.377], [1.226, 7.245, 8.141], [0.24, 4.218, 8.126], [3.451, 2.647, 12.899], [5.361, 7.169, 6.624], [0.87, 9.965, 7.964], [9.397, 2.346, 5.019], [9.53, 8.544, 9.699], [0.656, 1.428, 9.782], [4.699, 8.564, 6.238], [9.351, 2.604, 16.18], [9.644, 3.925, 5.42], [10.428, 0.563, 8.64], [9.102, 8.348, 11.251], [9.351, 10.137, 9.407], [4.219, 6.012, 6.557], [7.773, 5.666, 7.652], [6.551, 6.678, 5.632], [0.852, 2.864, 10.502], [4.828, 3.696, 10.722], [10.222, 3.809, 9.622], [0.819, 9.331, 6.464], [2.101, 7.848, 14.8], [2.749, 7.837, 7.979], [1.814, 3.294, 5.899], [8.414, 7.877, 8.77], [2.135, 5.455, 13.956], [0.324, 1.441, 17.979], [5.745, 4.1, 13.079], [3.441, 7.058, 11.276], [6.019, 4.172, 6.287], [0.948, 5.666, 8.237], [6.716, 0.848, 11.006], [5.756, 10.25, 10.254], [9.992, 1.498, 7.386], [3.955, 4.507, 16.083], [1.41, 1.772, 5.488], [3.638, 4.283, 9.758], [2.364, 9.515, 6.014], [7.235, 5.285, 6.142], [4.529, 6.674, 12.407], [2.287, 3.472, 10.104], [0.479, 7.863, 9.462], [0.385, 2.033, 16.456], [7.032, 4.579, 14.004], [4.112, 3.984, 8.205], [5.928, 7.349, 8.152], [10.37, 1.303, 5.805], [7.125, 6.098, 10.228], [0.481, 2.886, 12.041], [1.483, 3.366, 7.497], [7.489, 1.909, 10.087], [4.064, 8.35, 10.432], [8.34, 4.116, 13.133], [3.34, 5.841, 10.162], [8.346, 4.826, 5.026], [0.202, 7.852, 18.625], [3.468, 5.325, 22.164], [10.467, 0.074, 22.161], [3.35, 9.004, 19.578], [6.966, 7.852, 21.973], [3.324, 2.334, 18.039], [1.417, 3.888, 19.485], [3.631, 7.058, 19.43], [5.226, 6.346, 20.442], [7.753, 0.164, 17.754], [1.779, 6.435, 20.283], [10.468, 3.851, 23.549], [7.396, 8.706, 19.233], [8.716, 2.558, 23.921], [8.737, 1.224, 20.198], [1.717, 1.188, 22.443], [4.766, 8.766, 15.921], [5.216, 7.81, 23.929], [3.468, 3.85, 23.546], [6.308, 0.287, 15.396], [5.219, 1.187, 22.443], [7.444, 5.686, 18.013], [9.43, 3.941, 18.882], [0.548, 0.98, 15.248], [3.466, 2.599, 21.96], [6.24, 9.108, 17.409], [5.037, 1.653, 20.232], [1.721, 4.998, 23.98], [3.467, 0.072, 22.158], [8.717, 6.443, 22.46], [1.716, 2.557, 23.914], [5.121, 0.268, 18.058], [2.504, 4.604, 17.433], [8.718, 10.254, 23.977], [10.468, 5.327, 22.168], [6.927, 6.798, 19.524], [10.466, 9.107, 23.556], [1.314, 8.002, 16.872], [2.962, 6.761, 17.409], [5.217, 2.556, 23.915], [10.46, 2.603, 21.962], [8.163, 4.112, 17.122], [5.218, 4.996, 23.979], [8.773, 7.19, 15.013], [10.458, 7.854, 21.974], [8.714, 7.811, 23.935], [3.768, 4.781, 19.049], [6.966, 2.6, 21.961], [10.119, 8.417, 15.889], [8.717, 1.19, 22.446], [6.8, 1.295, 19.148], [5.219, 6.439, 22.457], [6.969, 3.85, 23.549], [8.897, 6.579, 20.274], [5.384, 7.514, 18.263], [6.81, 3.865, 15.447], [3.102, 0.176, 18.68], [3.467, 9.106, 23.552], [6.969, 5.326, 22.165], [1.718, 10.253, 23.974], [10.477, 2.424, 19.688], [5.216, 10.252, 23.975], [1.714, 7.811, 23.927], [8.719, 4.998, 23.981], [0.129, 5.804, 19.315], [3.394, 3.046, 19.928], [6.967, 9.105, 23.555], [0.744, 5.693, 17.427], [1.717, 6.44, 22.457], [6.968, 0.072, 22.161], [3.465, 7.85, 21.972], [7.548, 8.291, 16.156], [8.377, 8.785, 13.635], [2.155, 0.672, 13.001], [10.417, 10.306, 12.688], [2.045, 9.77, 17.325], [9.063, 5.323, 15.685], [8.75, 10.499, 15.63], [6.959, 6.233, 14.041], [6.412, 7.954, 12.06], [3.804, 0.564, 14.806], [7.839, 3.924, 10.861], [6.732, 2.8, 17.958], [5.177, 9.221, 13.396], [1.39, 3.29, 16.22], [9.504, 9.129, 19.945], [7.762, 10.45, 11.886], [0.157, 4.164, 14.18], [4.932, 2.33, 16.157], [5.862, 1.736, 12.085], [1.89, 1.342, 20.201], [4.264, 6.554, 15.045]]}, "structure_after_r2SCAN": {"cell_angstrom": [10.5, 10.5, 29.0], "elements": "O Si Si Si O O O Si O O O Si Si O Si O Si Si Si O Si O O Si O O O Si Si O O O O O Si O O Si O O Si O O O O Si O O Si O O O O Si O Si O O O Si Si O O Si O O O O O O O O O O O O O O O Hf O O O Hf O O O Hf O O Hf O Hf O O O O Hf O O O Hf O O Hf O O Hf Hf Hf O O O Hf O Hf O O O O O Hf Hf Hf Hf O O O Hf Hf O O Hf O O O Hf Hf Hf O Hf O O O O La O O O Pr O Pr O La O O O Pr O Pr La O O La", "tags": "00111100000110111001000110100110001110100111110011010100111110001101111012212111111212121221211121122221122121122121221212122111122212221121222111111111111111111111", "positions_angstrom": [[3.377, 3.662, 5.696], [4.443, 4.417, 6.68], [7.317, 6.785, 8.713], [5.21, 10.049, 14.527], [10.552, 6.758, 13.382], [2.18, 7.511, 11.845], [4.053, 10.207, 8.145], [3.452, 9.07, 7.142], [10.32, 10.194, 5.51], [0.429, 7.787, 6.793], [9.6, 4.135, 7.007], [1.661, 7.006, 13.333], [4.244, 10.003, 9.836], [0.727, 4.237, 5.052], [5.002, 3.076, 12.139], [3.278, 0.333, 10.764], [9.164, 9.602, 12.2], [1.226, 7.245, 8.141], [0.24, 4.218, 8.126], [3.702, 2.654, 12.892], [5.361, 7.169, 6.624], [0.87, 9.965, 7.964], [9.397, 2.346, 5.019], [9.53, 8.544, 9.606], [0.704, 1.421, 9.746], [4.699, 8.564, 6.238], [9.589, 2.653, 15.784], [9.644, 3.925, 5.42], [10.428, 0.563, 8.64], [9.071, 8.325, 11.137], [9.344, 10.139, 9.374], [4.219, 6.012, 6.557], [7.773, 5.666, 7.652], [6.551, 6.678, 5.632], [0.904, 2.845, 10.479], [4.885, 3.756, 10.632], [10.252, 3.786, 9.623], [0.819, 9.331, 6.464], [2.292, 7.97, 14.498], [2.749, 7.837, 7.979], [1.814, 3.294, 5.899], [8.448, 7.914, 8.615], [2.299, 5.556, 13.69], [0.555, 1.502, 17.615], [5.948, 4.214, 12.868], [3.588, 7.118, 11.116], [6.019, 4.172, 6.287], [0.948, 5.666, 8.237], [6.867, 0.902, 10.798], [5.862, 10.315, 10.118], [9.992, 1.498, 7.386], [4.166, 4.551, 15.751], [1.41, 1.772, 5.488], [3.652, 4.319, 9.728], [2.364, 9.515, 6.014], [7.235, 5.285, 6.142], [4.666, 6.717, 12.24], [2.314, 3.512, 10.091], [0.478, 7.864, 9.444], [0.615, 2.086, 16.1], [7.256, 4.696, 13.768], [4.112, 3.984, 8.205], [5.928, 7.349, 8.152], [10.37, 1.303, 5.805], [7.174, 6.211, 10.197], [0.649, 2.809, 12.035], [1.483, 3.366, 7.497], [7.625, 1.907, 9.811], [4.237, 8.392, 10.297], [8.525, 4.226, 12.854], [3.403, 5.892, 10.034], [8.346, 4.826, 5.026], [0.44, 7.941, 18.29], [3.761, 5.379, 21.76], [10.759, 0.128, 21.757], [3.75, 9.078, 19.176], [7.259, 7.906, 21.57], [3.574, 2.396, 17.675], [1.702, 3.949, 19.098], [3.923, 7.112, 19.022], [5.498, 6.394, 20.051], [8.033, 0.223, 17.41], [2.064, 6.505, 19.874], [10.76, 3.905, 23.146], [7.566, 8.829, 18.944], [9.008, 2.612, 23.517], [9.05, 1.243, 19.822], [2.01, 1.242, 22.04], [5.051, 8.804, 15.587], [5.509, 7.864, 23.525], [3.761, 3.904, 23.142], [6.564, 0.337, 15.03], [5.512, 1.241, 22.04], [7.779, 5.764, 17.689], [9.718, 4.002, 18.54], [0.805, 0.993, 14.938], [3.758, 2.653, 21.556], [6.478, 9.178, 17.091], [5.312, 1.705, 19.851], [2.014, 5.052, 23.576], [3.76, 0.126, 21.754], [9.01, 6.497, 22.057], [2.009, 2.611, 23.51], [5.4, 0.374, 17.675], [2.719, 4.658, 17.089], [9.01, 10.308, 23.574], [10.761, 5.381, 21.764], [7.187, 6.888, 19.165], [10.759, 9.161, 23.152], [1.54, 8.089, 16.551], [3.189, 6.823, 17.042], [5.51, 2.61, 23.512], [10.752, 2.657, 21.559], [8.427, 4.162, 16.832], [5.51, 5.05, 23.575], [8.989, 7.256, 14.767], [10.751, 7.908, 21.571], [9.007, 7.865, 23.532], [4.048, 4.847, 18.662], [7.259, 2.654, 21.557], [10.35, 8.515, 15.572], [9.009, 1.244, 22.042], [7.088, 1.331, 18.806], [5.512, 6.493, 22.053], [7.261, 3.904, 23.145], [9.16, 6.676, 19.904], [5.672, 7.5, 17.848], [7.039, 3.961, 15.188], [3.386, 0.248, 18.317], [3.76, 9.16, 23.149], [7.262, 5.38, 21.762], [2.011, 10.307, 23.571], [10.77, 2.486, 19.322], [5.509, 10.306, 23.572], [2.007, 7.865, 23.524], [9.012, 5.052, 23.578], [0.384, 5.895, 18.952], [3.697, 3.124, 19.541], [7.26, 9.159, 23.151], [0.962, 5.775, 17.058], [2.01, 6.494, 22.054], [7.261, 0.126, 21.757], [3.758, 7.904, 21.568], [7.83, 8.343, 15.944], [8.444, 8.865, 13.464], [2.32, 0.65, 12.958], [10.534, 10.277, 12.498], [2.28, 9.835, 17.017], [9.259, 5.373, 15.361], [8.995, 10.532, 15.321], [7.143, 6.347, 13.793], [6.544, 8.039, 11.916], [4.002, 0.618, 14.714], [7.747, 3.941, 10.684], [7.033, 2.854, 17.651], [5.207, 9.424, 13.053], [1.599, 3.353, 15.868], [9.713, 9.186, 19.642], [7.884, 10.519, 11.711], [0.327, 4.264, 13.928], [5.188, 2.404, 15.836], [6.116, 1.895, 11.87], [2.172, 1.386, 19.813], [4.458, 6.593, 14.776]]}, "notes_on_the_results": {"known_limit": "Where our DFT code holds a lanthanide's 4f shell in the core, it uses pslibrary's PAW files with an added f projector. That projector was set by agreement with VASP, so a repeat in VASP isn't wholly independent. "}, "run_times": ["melt and quench of 2 cells with the learned potential PET-MAD, 64 runs (164 atoms): 2,612 to 6,873 s each on 4 vCPUs (AMD EPYC, Intel Xeon).", "r²SCAN relaxation in our DFT code, 126 runs (164 atoms): 172 to 1,145 s each on 16 vCPUs (AMD EPYC, Intel Xeon).", "HSE06 single point in our DFT code, 4 runs (164 atoms): 485 to 807 s each on 16 vCPUs (AMD EPYC, Intel Xeon)."]}